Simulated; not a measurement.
{"formula": "V3Cr8Al", "space_group": "P3m1", "property": "band gap", "method": {"name": "HSE06, without phonons or spin–orbit coupling", "program": "dft", "known_error": "In our tests HSE06 closed several narrow gaps, of up to 0.3 eV, and an optical one of 0.75 eV. A zero can also be false where the real crystal has a lower symmetry."}, "notes": ["The remaining notes are on the crystal's structure and ground state.", "r²SCAN puts the magnetic metals Cr, Fe and Co too low in energy beside many of their compounds, so one that has been made can seem unstable, most of all where that element is among its competing phases."], "values": {"band_gap_eV": 0.0}, "structure": {"cell": {"a": 4.713, "c": 7.728}, "sites": [["V", "1a", 0, 0, 0], ["V", "1a", 0, 0, 0.3826], ["V", "1b", "1/3", "2/3", 0.5018], ["Cr", "1c", "2/3", "1/3", 0.4413], ["Cr", "1c", "2/3", "1/3", 0.944], ["Cr", "3d", 0.4951, 0.5049, 0.1929], ["Cr", "3d", 0.8368, 0.1632, 0.6905], ["Al", "1b", "1/3", "2/3", 0.8775]], "relaxed_in": "r²SCAN", "starting_structure": "a guess, made by putting other elements into a known structure and scaling its cell"}, "ground_state": {"method": "r²SCAN", "program": "dft", "energy_above_hull_meV_per_atom": 290, "band_gap_eV": 0.0, "magnetic_order": "none"}, "run_times": {"this_property": ["HSE06 single point with band energies (12 atoms, 144 k-points, bands at 5 k-points): 82 s on 16 vCPUs (AMD EPYC)."]}}